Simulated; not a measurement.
{"formula": "Ti8PtSn2", "space_group": "C2/m", "property": "Mössbauer parameters", "of": {"nucleus": "119Sn"}, "method": {"name": "r²SCAN", "program": "dft", "known_error": "In our tests its isomer shifts missed 27 measured ones by 0.12 mm/s on average, and its splittings were typically a quarter off, and too large for tin(II)."}, "notes": ["The parameters are for atoms at rest. Velocities are for the γ ray of 23.87 keV. The splitting has the sign of eQVzz, for the excited level's tabulated quadrupole moment Q of −132 mb (Stone, IAEA, INDC(NDS)-0833, 2021).", "The hyperfine field rests on the calculated magnetic order, leaves out its orbital and dipolar parts, and isn't given as a value. At Sb in Pd₂MnSb it was 15% too large (Phys. Rev. C 13, OSTI 7362589).", "The isomer shift is against CaSnO₃ or SnO₂, from the density at the nucleus by a straight line that is fitted to the measured shifts of 27 sites. How well it ranks similar crystals hasn't been tested.", "Spin–orbit coupling is left out, which can move the gradients at and beside Pt and Sn. In our tests it moved some heavy elements' by next to nothing, and Bi's in Bi₂Se₃ by over half.", "The gradients are those of the magnetic state, whose order, uneven filling of the orbitals or slight distortion can give a site a gradient or an asymmetry that the structure's symmetry forbids.", "The remaining notes are on the crystal's structure and ground state.", "r²SCAN can give a metal moments that are too large, or that the real one lacks, and can choose the wrong order."], "values": {"sites": {"Sn": {"isomer_shift_mm_per_s": 1.58, "quadrupole_splitting_mm_per_s": -0.4, "Vzz_1e21_V_per_m2": 4.79, "asymmetry": 0.33, "Vzz_axis": "at 84° to its shortest bond (to Ti)", "contact_hyperfine_field_T": null}}}, "structure": {"cell": {"a": 15.506, "b": 4.704, "c": 5.328, "beta": 94.32}, "sites": [["Ti", "4i", 0.086, 0, 0.5534], ["Ti", "4i", 0.1613, 0, 0.1104], ["Ti", "4i", 0.2665, 0, 0.6631], ["Ti", "4i", 0.4568, 0, 0.7265], ["Pt", "2a", 0, 0, 0], ["Sn", "4i", 0.3478, 0, 0.1999]], "relaxed_in": "r²SCAN", "starting_structure": "a calculated one from the Alexandria database"}, "ground_state": {"method": "r²SCAN", "program": "dft", "energy_above_hull_meV_per_atom": 87, "magnetic_order": "antiferromagnetic"}, "notes_on_the_results": {"notes": ["At Sn the calculation gives a contact hyperfine field of size 2.2 T.", "By Löwdin's projections, Sn's valence shell holds 1.39 s and 3.42 p electrons, of which the p orbital along the axis of Vzz holds 1.11 electrons, and the two across it 1.15 each on average. These counts move charge from anions to cations, so they compare only between sites with like neighbours, and to about 0.03 electron. In our tests an imbalance of under 0.2 electron followed the gradient poorly. In a few test crystals an s electron was worth about +3.6 mm/s of shift, and a p electron −0.4."]}, "run_times": {"this_property": ["r²SCAN single point with electric field gradients, 2 runs (11 atoms, spin-polarised): 2.0 min (480 k-points) and 3.3 min (972 k-points) on 16 vCPUs (AMD EPYC).", "r²SCAN single point (11 atoms, 480 k-points, spin-polarised): 1.8 min on 16 vCPUs (AMD EPYC).", "Together these used 1.9 vCPU-hours."]}}